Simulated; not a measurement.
{"formula": "Co2SiO4", "space_group": "Pnma", "property": "the elastic constants, and the bulk, shear and Young's moduli", "method": {"name": "small strains, starting from the crystal as relaxed in vdW-DF2", "program": "VASP 6.6.1", "run_in": "vdW-DF2", "as_run": ["VASP strained the relaxed crystal, in vdW-DF2."], "in_general": "The cell is strained slightly along each independent direction, its atoms are relaxed, and the elastic constants are read from the stresses, in the ground state's own method and magnetic order. The moduli are Hill's means for a dense polycrystal at 0 K. They say how a perfect crystal gives at first, and nothing of when it yields or breaks. Our DFT code, VASP or ABINIT gives the forces and stresses, and our own scripts fit the constants to them. Outside our DFT code they also relax the atoms, and they correct VASP's stress for its cutoff."}, "notes": ["VASP strained the relaxed crystal, in vdW-DF2."], "structure": {"cell": {"a": 10.57, "b": 6.11, "c": 4.909}, "sites": [["Co", "4a", 0, 0, 0], ["Co", "4c", 0.2181, 0.25, 0.4935], ["Si", "4c", 0.4026, 0.25, 0.932], ["O", "4c", 0.0474, 0.25, 0.7136], ["O", "4c", 0.4078, 0.25, 0.2666], ["O", "8d", 0.1655, 0.5338, 0.2862]], "relaxed_in": "vdW-DF2", "starting_structure": "a measured one from the Crystallography Open Database"}, "values": {"bulk_modulus_in_GPa": null, "shear_modulus_in_GPa": null, "Young's_modulus_in_GPa": null}, "notes_on_the_results": {"notes": ["Stiffness: no result. A strained cell's calculation didn't finish."]}, "run_times": {"this_calculation": ["The learned potential PET-OMat, finite-difference Hessian to precondition DFT's relaxation, 5 runs (28 atoms): 10 to 12 s each on 4 vCPUs (AMD EPYC), summing to 56 s.", "VASP, vdW-DF2 relaxation in a fixed cell for the elastic constants, 3 runs (28 atoms, 720 k-points, spin-polarised): from 6.6 h (7 steps) to 9.8 h (8 steps) on 32 vCPUs, summing to 23 h.", "VASP, vdW-DF2 relaxation in a fixed cell for the elastic constants, unfinished (28 atoms, 720 k-points, spin-polarised): 10 h on 32 vCPUs (AMD EPYC).", "Together these used 1055 vCPU-hours."]}}